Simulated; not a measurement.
{"formula": "Sc3GeS2", "space_group": "Immm", "property": "surface energy and work function", "of": {"face": "(0 1 1)", "termination": "half a plane of Sc, with S at 0.80 Å, Sc at 1.61 Å and Ge at 2.41 Å beneath it as cut"}, "method": {"name": "r²SCAN on a slab", "program": "dft", "known_error": "In our r²SCAN tests, work functions were 0.2 eV too low on average and up to 0.7 (37 faces of 16 crystals), and five elements' mean surface energies within 21% of measurement; compounds' are untested."}, "notes": ["The surface stress is rough: in our test on one face of a metal, it went from 0.8 to 1.9 N/m with the mesh and the thickness.", "The cut leaves half of one plane on each side, and a face that ends in a whole plane can have very different values.", "The cut breaks 17.0 Sc–S (2.66 Å) and 4.3 Sc–Ge (2.66 Å) bonds per nm², for the two new faces together.", "The slab is bare and stoichiometric. A learned potential (PET-OMat) chose its cut and starting positions, from which r²SCAN relaxed it. A reconstruction may have been missed, and no other thickness was tried."], "values": {"surface_energy_J_per_m2": 1.26, "work_function_eV": 2.13, "tensile_surface_stress_averaged_over_directions_N_per_m": -0.4, "outer_atoms_move_out_from_slab_middle_A": {"Sc": -0.35}}, "structure": {"cell": {"a": 3.76, "b": 5.318, "c": 11.309}, "sites": [["Sc", "2a", 0, 0, 0], ["Sc", "4i", 0, 0, 0.3337], ["Ge", "2d", 0.5, 0, 0.5], ["S", "4j", 0.5, 0, 0.1669]], "relaxed_in": "r²SCAN", "starting_structure": "a calculated one, made by putting other elements into a structure from the Materials Project or the Crystallography Open Database and relaxing it with the learned potential PET-OMat", "slab": {"atoms": 36, "thickness_A": 14.4, "surface_cell": {"a": 6.53, "b": 7.52, "gamma": 106.7}}}, "ground_state": {"method": "r²SCAN", "program": "dft", "energy_above_hull_meV_per_atom": 0, "magnetic_order": "none"}, "notes_on_the_results": {"notes": ["Another cut of this face gives 1.22 J/m², as the mean of its two sides."]}, "run_times": {"this_property": ["The learned potential PET-OMat, first guess at the structure, which DFT may not use (6 atoms): 7 s on 4 vCPUs (Intel Xeon).", "The learned potential PET-OMat, screening and relaxations of candidate slabs, 3 runs (at most 112 atoms): from 24 s (1 face) to 2.8 min (14 faces) on 16 vCPUs (AMD EPYC), summing to 3.7 min.", "r²SCAN relaxation in a fixed cell, 4 runs (cell with vacuum): from 20 s (18 atoms, 70 k-points, 4 steps) to 70 s (36 atoms, 30 k-points, 5 steps) on 16 vCPUs, summing to 2.9 min.", "r²SCAN single point, 2 runs: 84 s (6 atoms, 3,025 k-points) and 3.2 min (30 atoms, 121 k-points, cell with vacuum) on 4 vCPUs (Intel Xeon).", "r²SCAN single point, 6 runs: from 23 s (18 atoms, 165 k-points, cell with vacuum) to 40 s (12 atoms, 1,008 k-points) on 16 vCPUs, summing to 3.3 min.", "Together these used 3.0 vCPU-hours.", "These runs were for 4 cuts of its faces together."]}}